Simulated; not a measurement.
{"formula": "Li4GdBiO6", "space_group": "C2", "property": "Bader charges", "method": {"name": "r²SCAN, with Bader's analysis of the density", "program": "our DFT code", "known_error": "In our tests on over 100 crystals, our DFT code's and VASP's mean charges of an element differed by 0.01 e in the median, and by about 0.3 e at most, in perchlorates, where our DFT code's match a calculation with all the electrons."}, "notes": ["A Bader charge is not an oxidation state: in a salt it's usually smaller, and in an alloy it also counts how the atoms share the space.", "Our own script averages the atoms' charges, and gives any maximum of the density on a bond between two like atoms of a non-metal or metalloid to those atoms.", "The values leave out spin–orbit coupling.", "The remaining notes are on the crystal's structure and ground state.", "The gap in r²SCAN is typically 20 to 30% too narrow, by our tests.", "r²SCAN can choose the wrong magnetic order, or give one to a crystal that really has none."], "caution": "The crystal's structure or ground state is in some doubt; see the notes after the results.", "structure": {"cell": {"a": 5.507, "b": 9.858, "c": 5.277, "beta": 107.15}, "sites": [["Li", "2a", 0, 0, 0], ["Li", "2a", 0, 0.3081, 0], ["Li", "2a", 0, 0.5912, 0], ["Li", "2b", 0, 0.1298, 0.5], ["Gd", "2b", 0, 0.7888, 0.5], ["Bi", "2b", 0, 0.4563, 0.5], ["O", "4c", 0.2138, 0.3004, 0.7374], ["O", "4c", 0.2415, 0.4579, 0.2546], ["O", "4c", 0.2262, 0.6098, 0.7404]], "relaxed_in": "r²SCAN", "starting_structure": "a calculated one from the Open Quantum Materials Database"}, "values": {"mean_charges_e": {"Li": 0.91, "Gd": 2.11, "Bi": 2.48, "O": -1.37}, "mean_basin_volumes_Å3": {"Li": 3.3, "Gd": 14.3, "Bi": 12.3, "O": 16.1}}, "ground_state": {"method": "r²SCAN", "program": "our DFT code", "energy_above_hull_meV_per_atom": 56, "magnetic_order": "ferromagnetic", "kind_of_order_is_decided_in_this_method": false}, "notes_on_the_results": {"notes": ["The remaining notes are on the crystal's structure and ground state.", "The magnetic order is undecided, since the lowest states are too close to rank with confidence.", "The gap depends on the order: in r²SCAN and on the same k-points, another state, with opposed spins and no net moment, has a gap that is 0.05 eV wider."]}, "run_times": {"this_property": ["Our DFT code, r²SCAN single point with Bader charges (12 atoms, 288 k-points, spin-polarised): 54 s on 16 vCPUs (Intel Xeon)."]}}